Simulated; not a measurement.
{"formula": "CdCl2", "space_group": "R-3m", "property": "relaxed structure and ground state", "method": {"name": "PBE0", "program": "dft", "in_general": "The crystal is relaxed with density functional theory in a plane-wave PAW code, using PBE0, a hybrid functional with a quarter of exact exchange, with spin. DFT starts from a learned potential's guess (PET-MAD or PET-OMat) where that lies near the starting structure, and from the starting structure too where the guess goes far. A few collinear magnetic orders are tried wherever a moment survives, and the relaxation keeps the starting symmetry unless such an order lowers it. All this is at 0 K, for perfectly ordered crystals, without zero-point energy, spin–orbit coupling, a Hubbard U or long-range dispersion forces. Here r²SCAN relaxes each crystal first and searches its magnetic orders. PBE0 then relaxes it again on a coarser k-mesh, and its energy is corrected to the usual mesh by the change that r²SCAN shows between the two. In HSE06, where we tested it, that leaves an error of about 2 meV per atom in an insulator, and up to 20 in a metal. Where both functionals give a crystal no moments and a gap of over 0.15 eV, and r²SCAN shows that the coarser mesh displaces its structure, that is corrected in the same way."}, "values": {"volume_Å3_per_atom": 29.13, "density_g_per_cm3": 3.48, "formation_energy_eV_per_atom": -1.251, "band_gap_eV": 5.86, "least_direct_gap_eV": 5.88, "magnetic_order": "none"}, "structure": {"cell": {"a": 3.882, "c": 20.088}, "sites": [["Cd", "3a", 0, 0, 0], ["Cl", "6c", 0, 0, 0.2629]], "relaxed_in": "PBE0", "starting_structure": "a measured one from the Crystallography Open Database", "before_relaxation": {"space_group": "R-3m", "cell": {"a": 3.853, "c": 17.458}, "sites": [["Cd", "3a", 0, 0, 0], ["Cl", "6c", 0, 0, 0.25]]}}, "measured": ["Measured at an unlisted temperature: a = 3.853 Å and c = 17.458 Å (Zeitschrift für Kristallographie 74, 546, 1930; COD 1011332). Cells that old were often given in kX units, and so may be 0.2% too short. The relaxed volume is 16.8% larger. In the measured cell, the relaxed fractional coordinates put every atom within 0.23 Å of its measured place."], "notes_on_the_results": {"notes": ["Relaxed CdCl₂: space group R-3m, 3 atoms in the primitive cell, 29.13 Å³ per atom, 3.48 g/cm³", "Neighbours: Cd has 6 Cl at 2.65 Å [CdCl₆ octahedron, angles 86 to 94°]. Cl has 3 Cd at 2.65 Å. The shortest Cd–Cd distance is 3.88 Å.", "The strongest bonds, judged by their lengths, form layers, and the shortest contact between those is Cl–Cl at 4.47 Å.", "Formation energy: −1.251 eV per atom, from hcp Cd (space group P6_3/mmc) and Cl₂ molecules.", "Magnetism: no moments.", "r²SCAN had relaxed the crystal to 26.14 Å³ per atom.", "Band gap (PBE0): 5.86 eV, indirect, from the zone-boundary point k = (0, 0, 1.5) to Γ. The least direct gap is 5.88 eV, at Γ. On this structure r²SCAN's gap is 4.40 eV, and its least direct gap is 4.41 eV. Here k is in the reciprocal axes of the conventional cell."]}, "run_times": {"this_calculation": ["r²SCAN single point, 3 runs (3 atoms): from 1 s (32 k-points) to 6 s (500 k-points) on 4 vCPUs (AMD EPYC), summing to 13 s.", "r²SCAN relaxation, 2 runs (3 atoms): 7 s (500 k-points, 2 steps) and 13 s (108 k-points, 7 steps) on 4 vCPUs (AMD EPYC).", "PBE0 relaxation, 2 runs (3 atoms, 32 k-points): 11 s (2 steps) and 79 s (12 steps) on 16 vCPUs (AMD EPYC).", "r²SCAN single point with band energies, 2 runs (3 atoms, 108 k-points): 2 s (bands at 81 k-points) and 2 s (bands at 36 k-points) on 4 vCPUs (AMD EPYC).", "PBE0 single point with band energies (3 atoms, 64 k-points, bands at 3 k-points): 6 s on 16 vCPUs (AMD EPYC).", "Together these used 28 vCPU-minutes."]}}